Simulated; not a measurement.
{"property": "adsorption energy", "adsorbate": "CH2F2", "adsorbate_name": "difluoromethane", "adsorbate_formula": "CH2F2", "surface": "bare cubic TaN(100), distorted", "series": ["Adsorption of the fluoromethanes on bare cubic TaN(100), distorted, changing the number of F", "Adsorption of compounds of C on bare cubic TaN(100), distorted, changing the ligands"], "definition": "The energy of the slab with one adsorbate, less those of the relaxed clean slab and the free adsorbate, so that a negative one means binding. It has no zero-point, thermal or spin–orbit term.", "method": "Plane-wave PAW DFT, with a dipole correction and Gaussian smearing of 0.2 eV, extrapolated to none. r²SCAN+rVV10 relaxed the slabs at a cutoff of 570 eV with a Γ-centred 3×3 mesh. rev-vdW-DF2 and vdW-DF2 each relaxed the lowest structure and its references again, with no search of its own (so a looser form may be lower in it) and with the slab scaled to its own lattice, at 510 eV (570 for vdW-DF2). The free adsorbate is in a box, at Γ with 0.01 eV of smearing. The DFT code's cutoffs are the middle of a smooth edge, and its single points have its search for lower electronic states. The slab's runs have no spin.", "slab": "The slab was cut from the bulk crystal, with 3 atomic layers. The lowest is held at the bulk's places. The best arrangements from annealing with the learned potential PET-MAD-S were at most 0.01 eV lower in DFT. Its cell has 48 Ta and 48 N, and one adsorbate on one side, which is 0.65 per nm².", "search": "The learned potential PET-MAD with D3 and another learned potential proposed poses from 208 starts and 48 further moves. DFT took a few steps in 10 trials, and went on to relax 4. The search was for the whole molecule, and didn't look for its reactions, whose products may lie much lower. Starts were put in contact, so a barrier may lie between the gas and a structure here.", "known_errors": "Against 5 measured energies of small molecules on RuO₂, IrO₂ and TiN, r²SCAN+rVV10 failed our check. It missed them by 0.47 eV on average (41% of their mean), mostly binding too strongly. The other methods' errors in the energies were 31% in rev-vdW-DF2, 17% in vdW-DF2 and 36% in RPBE. None of those adsorbates had F. Against the RPA on its own structures, on Cu, Ru, Mo and TiN, r²SCAN+rVV10 bound molecules more strongly by 0.42 eV on average (44%, in 38 cases), and atoms and radicals by 0.45 eV (12%, in 17). rev-vdW-DF2 did so by 21% and 13%. In 70 random cases, two searches that were at least as thorough as this one differed by over 0.05 eV in five (by up to 1.2 eV, or about 50%), and in a sixth only one of them found a minimum with the molecule whole. So a lower structure is missed in a few per cent or more. In 25 cases, 1.3 to 2 times the area moved the energy by 0.02 eV on average (1%), and 0.19 at most. On ten metallic faces two more held layers moved CO's and O's energies by 0.06 eV on average (2%), and by 0.13 at most. ", "notes": ["Real cubic TaN has vacancies. This perfect, thin slab distorts, which lifts one top N in four and lowers the energy by about 0.17 eV for each top Ta. That pattern is this cell's, not a measured one, and an adsorbate can change it.", "The energies here count from a higher, metastable form."], "adsorption_energy_eV": {"r²SCAN+rVV10": -0.62, "rev-vdW-DF2": -0.41}, "log10_of_the_desorption_rate_per_s": {"about": "Only an estimate, which takes the binding energy for the barrier. Its prefactor of 1e16 per second is assumed, and could be off by two or three powers of ten. Each 0.1 eV of error in the energy is about another, and r²SCAN+rVV10 mostly binds too strongly, so the true rate is probably higher, and may lie outside the range. A reaction may come first.", "150 °C": {"r²SCAN+rVV10": 9, "range_over_the_functionals": [9, 11]}, "300 °C": {"r²SCAN+rVV10": 11, "range_over_the_functionals": [11, 13]}}, "in_r²SCAN+rVV10": {"geometry": {"about": "A bond here is a distance within 0.4 Å of the sum of two covalent radii, or 0.3 Å with H.", "binding": "2 of its F are each bonded to 1 Ta of the surface.", "bonds_to_the_surface": {"adsorbate F (which had bonds to 1 C) to surface Ta (which had 5 N among its neighbours)": {"ang": [2.52, 2.54], "bond_index_ICOBI": [0.12, 0.11]}}, "height_of_its_lowest_F_over_the_outermost_N_ang": 1.76, "its_most_changed_bonds_free_and_adsorbed_ang": {"C–F": [[1.359, 1.378], [1.36, 1.378]], "C–H": [[1.092, 1.087], [1.092, 1.088]]}, "largest_move_in_the_slab_but_for_H_ang": {"N": 0.03}, "shortest_distance_to_its_periodic_images_ang": 10.19}, "parts_of_the_energy_eV": {"straining_the_slab": 0.02, "straining_the_adsorbate": 0.02, "joining_the_two_in_those_shapes": -0.66}, "rVV10's_term_within_the_whole_eV": -0.26, "bader_charges_e": {"net_on_the_adsorbate's_atoms": -0.05, "at_its_closest_bonds_before_and_after": {"adsorbate F (which had bonds to 1 C)": [-0.67, -0.69], "surface Ta (which had 5 N among its neighbours)": [1.81, 1.86]}}, "dipole_of_the_free_adsorbate_debye": 1.88, "work_function_clean_and_covered_eV": [3.35, 2.85], "d_band_centre_of_the_clean_site_from_the_fermi_level_eV": {"Ta": 0.54}, "vibrations": {"about": "Harmonic and unscaled. The slab is fixed. Modes against the surface are rough, and those under 100 cm⁻¹ aren't listed.", "free_per_cm": [3103, 3029, 1525, 1446, 1267, 1182, 1109, 1067, 528], "adsorbed_per_cm": [3170, 3071, 1476, 1432, 1263, 1154, 1050, 967, 508, 211, 164, 128, 104], "change_of_zero_point_energy_on_adsorption_eV": 0.04}, "other_relaxed_structures": [{"binding": "2 of its F are each bonded to 1 Ta of the surface.", "closest_bonds": ["adsorbate F (which had bonds to 1 C) to surface Ta (which had 5 N among its neighbours), 2.50 Å", "adsorbate F (which had bonds to 1 C) to surface Ta (which had 5 N among its neighbours), 2.50 Å"], "energy_from_the_same_zero_eV": -0.57}], "structure": {"about": "In Å, from the slab's nearest atom, with z along the outward normal.", "cell_ang": [[12.409, 0.0, 0.0], [0.0, 12.409, 0.0], [0.0, 0.0, 22.0]], "adsorbate": ["C 0.06 0.97 2.85", "H 0.09 -0.06 2.51", "H 0.06 1.13 3.93", "F -1.08 1.56 2.35", "F 1.14 1.64 2.33"], "nearest_atoms_of_the_slab": ["N 0.00 0.00 0.00", "Ta 1.69 1.50 -0.13", "Ta -1.63 1.62 -0.13", "N 0.06 3.13 -0.02", "N -3.05 3.12 0.56", "N 3.11 0.00 0.55", "N 3.17 3.12 0.19", "N -3.10 0.00 0.19", "Ta 1.71 -1.47 -0.13", "Ta -1.65 -1.64 -0.13"]}}, "as_the_other_functionals_relaxed_it": {"rev-vdW-DF2": {"lattice_longer_by_percent": 0.4, "bond_from_its_F_to_Ta_ang": 2.61}, "vdW-DF2": {"lattice_longer_by_percent": 2.9, "binding": "Its F is near enough to the surface's Ta for a long or partial bond.", "distance_from_its_F_to_Ta_ang": 2.72}}, "orbital_levels_from_the_vacuum_eV": {"about": "An empty level within 1.2 eV of the vacuum is left out.", "r²SCAN+rVV10": {"free_adsorbate": {"highest_filled": -8.54}}}, "runs_below": "They are those on the slab with its adsorbate, and any that ran out of memory. The references' had like inputs, and are left out with their warnings. The first steps were stopped after six on purpose, which the DFT code can call a failure.", "run_times": ["run in the DFT code that needed more memory, 14 runs: 147 to 842 s each on 8 vCPUs (AMD EPYC, Intel Xeon).", "relaxations with a learned potential, and not DFT (101 atoms): 19 s on one shared H100.", "search for poses with the learned potential PET-MAD-S 1.6.0 and D3 (101 atoms): 979 s on 16 vCPUs (AMD EPYC).", "r²SCAN+rVV10 first steps from several poses in the DFT code, 3 runs (101 atoms): 1,211 to 2,599 s each on 16 vCPUs (AMD EPYC, Intel Xeon).", "r²SCAN+rVV10 relaxation, 4 runs (101 atoms): 708 to 2,295 s each on 16 vCPUs (AMD EPYC, Intel Xeon).", "r²SCAN+rVV10 forces at displaced structures, for vibrations, in the DFT code (101 atoms): 6,111 s on 16 vCPUs (Intel Xeon).", "r²SCAN+rVV10 single point, 4 runs (101 atoms): 372 to 1,332 s each on 16 vCPUs (AMD EPYC, Intel Xeon).", "rev-vdW-DF2 relaxation (101 atoms): 573 s on 16 vCPUs (AMD EPYC).", "rev-vdW-DF2 single point (101 atoms): 299 s on 16 vCPUs (AMD EPYC).", "vdW-DF2 relaxation (101 atoms): 642 s on 16 vCPUs (Intel Xeon).", "vdW-DF2 single point (101 atoms): 250 s on 16 vCPUs (Intel Xeon)."]}